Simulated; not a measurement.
{"formula": "Ti3MnCo2", "space_group": "P4/mmm", "property": "magnetic moments under pressure", "method": {"name": "r²SCAN, from cells of slightly less and more volume with the shape and atoms relaxed, at 0 K", "program": "dft", "known_error": "In our tests of r²SCAN on three strongly magnetic metals, the net moment's fall with pressure was within 12% of the measured one in two of them, but three times too small in YFe₂, and in 29 crystals whose d ln m/d ln V was 1 or more, another meta-GGA found no magnetic order in half, and typically differed by a factor of two in the rest."}, "notes": ["The remaining notes are on the crystal's structure and ground state.", "r²SCAN puts the magnetic metals Cr, Fe and Co too low in energy beside many of their compounds, so one that has been made can seem unstable, most of all where that element is among its competing phases.", "r²SCAN can give a metal moments that are too large, or that the real one lacks, and can choose the wrong order."], "structure": {"cell": {"a": 2.973, "c": 8.926}, "sites": [["Ti", "1a", 0, 0, 0], ["Ti", "2g", 0, 0, 0.3395], ["Mn", "1d", 0.5, 0.5, 0.5], ["Co", "2h", 0.5, 0.5, 0.1646]], "relaxed_in": "r²SCAN", "starting_structure": "a calculated one from the Open Quantum Materials Database"}, "values": {"log_moment_slope_with_log_volume": 4.19, "hydrostatic_bulk_modulus_GPa": 169}, "ground_state": {"method": "r²SCAN", "program": "dft", "energy_above_hull_meV_per_atom": 2, "magnetic_order": "ferromagnetic"}, "notes_on_the_results": {"notes": ["With 2% less and more volume (steps of 0.02 in ln V), and the shape and atoms relaxed, in the same magnetic order, the pressure changes by +3.54 and −3.22 GPa, which is a bulk modulus of 169 GPa. Each 1% of volume changes a by 0.31% and c by 0.38%.", "The integral of the spin density's size, which is 0.70 μB per atom, changes by −7.46% when squeezed and by +9.30% when stretched, so d ln m/d ln V is 4.19. The net moment changes by −0.006 and +0.017 μB per formula unit."]}, "run_times": {"this_property": ["r²SCAN relaxation in a fixed cell, 5 runs (6 atoms, 1,152 k-points, spin-polarised): from 11 s (1 step) to 19 s (4 steps) on 16 vCPUs (AMD EPYC), summing to 75 s."]}}